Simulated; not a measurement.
{"formula": "LaNiSn2", "space_group": "Cmcm", "property": "thermal expansion", "method": {"name": "the quasi-harmonic approximation to first order (Grüneisen's relation), by finite displacements in r²SCAN", "program": "The DFT code for the forces and stresses, with our own scripts for the phonons and their sums", "known_error": "In our test of r²SCAN on 24 metals, mostly elements, the mean coefficient near 300 K was typically 10% from the measured one, and nine in ten were within 27%, while along an axis r²SCAN and PBEsol differed by up to 7 × 10⁻⁶/K in seven metals, and by 17 in a layered one."}, "notes": ["The phonons are frozen waves at 9 special wavevectors, in supercells of up to 32 atoms, with the crystal pulled and pushed by up to 0.8%.", "The modes and the stiffness are kept as at 0 K, so above 300 K a real crystal's coefficient usually rises further than these do.", "The full quasi-harmonic approximation, which lets the crystal soften as it swells, is no surer than the first order. Here the full approximation takes each frequency as a straight line in the strain. In our test on seven cubic crystals, a fifth to a third of its rise over the first-order value came from that simplification.", "The listed modes are at the volume of 0 K, and their Grüneisen parameters are for pressure from all sides. A single mode's is less sure than a group's, above all at a low frequency.", "In a metal the axes are much less sure than their mean.", "Left out are defects, melting and other changes of phase, and any anharmonicity beyond the modes' shift with strain.", "A mean coefficient is over the directions, and at one temperature unless a range is named. The bulk moduli are Reuss's bound. Those at 0 and 300 K are the static lattice's at those temperatures' volumes, so they have only the softening that comes from swelling. The modes are grouped by frequency, and their Grüneisen parameters are weighted by heat capacity. Those, the thermal pressures and any compliances are at the volume of 0 K with zero-point motion, and the mean coefficient is the thermal pressure over three times the modulus there.", "Wavevectors q are in the reciprocal axes of the conventional cell. After ≡ comes the shortest equivalent one.", "The values leave out spin–orbit coupling."], "caution": "Some of these results are doubtful; see the notes after them.", "structure": {"cell": {"a": 4.529, "b": 18.294, "c": 4.548}, "sites": [["La", "4c", 0, 0.1097, 0.25], ["Ni", "4c", 0, 0.3173, 0.25], ["Sn", "4c", 0, 0.453, 0.25], ["Sn", "4c", 0, 0.7496, 0.25]], "relaxed_in": "r²SCAN", "starting_structure": "a calculated one from the Materials Project"}, "values": {"mean_linear_expansion_at_300_K_1e-6_per_K": 11.9, "expansion_by_axis_at_300_K_1e-6_per_K": {"a": 13.4, "b": 12.1, "c": 10.3}, "thermal_pressure_by_axis_at_300_K_MPa_per_K": {"a": 2.8, "b": 3.1, "c": 2.9}, "compliances_at_0_K_per_TPa": {"S11": 11.5, "S22": 13.0, "S33": 9.55, "S12": -5.01, "S13": -0.99, "S23": -4.78}, "mean_linear_expansion_by_temperature_1e-6_per_K": {"100 K": 9.1, "200 K": 11.4, "300 K": 11.9, "400 K": 12.2, "500 K": 12.3, "700 K": 12.4, "1000 K": 12.6, "1300 K": null}, "mean_linear_expansion_from_300_to_1000_K_1e-6_per_K": 12.4, "fully_quasi_harmonic_expansion_at_300_K_1e-6_per_K": 12.8, "electrons_part_of_expansion_1e-6_per_K": 0.1, "mean_gruneisen_parameter_at_300_K": 1.68, "mean_frequency_by_third_of_the_modes_cm-1": {"lowest": 69, "middle": 114, "highest": 195}, "gruneisen_parameter_by_third_of_the_modes": {"lowest": 1.4, "middle": 1.8, "highest": 1.9}, "part_of_mean_expansion_by_third_of_the_modes_1e-6_per_K": {"lowest": 3.4, "middle": 4.3, "highest": 4.2}, "thermal_pressure_at_300_K_MPa_per_K": 2.9, "zero_point_swelling_percent_of_volume": 0.35, "volume_at_300_K_Å3_per_atom": 23.83, "density_at_300_K_g_per_cm3": 7.58, "static_bulk_modulus_GPa": 82, "bulk_modulus_at_0_K_GPa": 80, "bulk_modulus_at_300_K_GPa": 78, "heat_capacity_at_constant_pressure_at_300_K_J_per_K_mol_atoms": 24.8, "specific_heat_at_300_K_J_per_g_K": 0.228, "electrons_part_of_heat_capacity_J_per_K_mol_atoms": 0.3, "calculated_wavevectors": [{"at": "q = (1, 0, 0) ≡ (0, 1, 0)", "percent_of_zone": 6.2, "modes_as_cm-1_and_gruneisen_parameter": [[24, 1.8], [41, 1.4], [42, 1.0], [42, 1.5], [49, 1.1], [63, 2.3], [72, 1.4], [86, 1.5], [88, 2.1], [91, 1.7], [103, 2.0], [108, 1.9], [109, 2.1], [116, 1.8], [119, 1.9], [122, 1.4], [165, 1.5], [169, 2.1], [185, 2.13], [185, 1.45], [208, 1.62], [208, 2.07], [230, 1.9], [232, 1.88]]}, {"at": "q = (0, 1, 1/4)", "percent_of_zone": 12.5, "modes_as_cm-1_and_gruneisen_parameter": [[47, 1.0], [49, 1.8], [51, 1.6], [52, 1.7], [58, 1.1], [84, 2.0], [86, 1.8], [86, 1.7], [92, 1.9], [100, 1.8], [106, 2.2], [110, 1.6], [110, 1.8], [112, 1.9], [126, 1.4], [128, 1.5], [163, 1.7], [166, 2.1], [187, 1.51], [189, 2.1], [198, 1.66], [206, 2.05], [230, 1.91], [233, 1.89]]}, {"at": "q = (1, 0, 1/2) ≡ (0, 1, 1/2)", "percent_of_zone": 6.2, "modes_as_cm-1_and_gruneisen_parameter": [[65, 1.3], [65, 1.3], [68, 1.4], [68, 1.4], [75, 1.8], [75, 1.8], [77, 1.8], [77, 1.8], [93, 1.9], [93, 1.9], [104, 2.1], [104, 2.1], [123, 1.4], [123, 1.4], [145, 1.7], [145, 1.7], [164, 1.9], [164, 1.9], [185, 1.57], [185, 1.57], [198, 2.05], [198, 2.05], [232, 1.91], [232, 1.91]]}, {"at": "q = (1/4, 3/4, 0)", "percent_of_zone": 12.5, "modes_as_cm-1_and_gruneisen_parameter": [[43, 0.9], [50, 1.2], [51, 1.6], [56, 0.8], [61, 1.5], [78, 2.1], [82, 1.6], [93, 1.6], [94, 2.0], [100, 2.1], [101, 1.9], [109, 1.9], [112, 2.0], [117, 1.9], [127, 1.4], [130, 1.6], [163, 1.6], [169, 2.1], [187, 2.08], [190, 1.47], [198, 2.1], [206, 1.59], [229, 1.91], [234, 1.9]]}, {"at": "q = (1/4, 3/4, 1/4)", "percent_of_zone": 25.0, "modes_as_cm-1_and_gruneisen_parameter": [[48, 0.8], [55, 0.8], [58, 1.3], [61, 1.4], [70, 1.1], [89, 1.7], [92, 2.1], [93, 2.0], [98, 2.0], [99, 1.8], [108, 2.0], [113, 1.8], [117, 1.5], [121, 1.6], [126, 1.6], [131, 1.8], [160, 1.8], [166, 2.1], [186, 1.84], [192, 1.72], [193, 1.8], [199, 1.9], [231, 1.93], [235, 1.92]]}, {"at": "q = (1/4, 3/4, 1/2)", "percent_of_zone": 12.5, "modes_as_cm-1_and_gruneisen_parameter": [[60, 0.8], [60, 0.8], [71, 1.3], [71, 1.3], [76, 1.4], [76, 1.4], [88, 2.0], [88, 2.0], [99, 2.0], [99, 2.0], [105, 1.9], [105, 1.9], [125, 1.6], [125, 1.6], [143, 1.7], [143, 1.7], [163, 2.0], [163, 2.0], [183, 1.55], [183, 1.55], [192, 2.04], [192, 2.04], [233, 1.95], [233, 1.95]]}, {"at": "q = (1/2, 1/2, 0)", "percent_of_zone": 6.2, "modes_as_cm-1_and_gruneisen_parameter": [[66, 1.3], [67, 1.3], [68, 1.4], [69, 1.5], [70, 1.6], [84, 1.5], [85, 1.6], [92, 1.4], [92, 1.6], [95, 2.1], [98, 1.9], [100, 2.3], [110, 2.1], [129, 1.7], [134, 1.5], [153, 1.9], [165, 1.8], [168, 2.1], [184, 2.1], [184, 2.07], [198, 1.53], [198, 1.53], [229, 1.93], [235, 1.91]]}, {"at": "q = (1/2, 1/2, 1/4)", "percent_of_zone": 12.5, "modes_as_cm-1_and_gruneisen_parameter": [[62, 0.8], [63, 0.6], [70, 1.3], [73, 1.4], [74, 1.4], [77, 1.3], [89, 1.9], [94, 1.9], [98, 1.9], [100, 1.8], [109, 2.2], [109, 1.7], [123, 1.5], [126, 1.7], [130, 1.9], [148, 1.8], [162, 1.8], [167, 2.2], [183, 2.07], [183, 2.07], [191, 1.56], [194, 1.57], [231, 1.95], [235, 1.94]]}, {"at": "q = (1/2, 1/2, 1/2)", "percent_of_zone": 6.2, "modes_as_cm-1_and_gruneisen_parameter": [[58, 0.2], [58, 0.2], [73, 1.5], [73, 1.5], [77, 1.0], [77, 1.0], [92, 2.0], [92, 2.0], [106, 1.9], [106, 1.9], [111, 2.0], [111, 2.0], [119, 1.6], [119, 1.6], [147, 1.9], [147, 1.9], [173, 1.96], [173, 1.96], [178, 1.65], [178, 1.65], [185, 1.95], [185, 1.95], [234, 1.97], [234, 1.97]]}]}, "ground_state": {"method": "r²SCAN", "program": "dft", "energy_above_hull_meV_per_atom": 0, "magnetic_order": "none"}, "notes_on_the_results": {"notes": ["As a check, a set that samples the zone more coarsely (2 special wavevectors, in supercells of up to 32 atoms) gives a mean coefficient of 12.0 × 10⁻⁶/K and a mean Grüneisen parameter of 1.69, both at 300 K. Along an axis the two sets' coefficients differ by up to 1.0 × 10⁻⁶/K. Both sets were chosen by the learned potential PET-OMat, which gives 14.1 × 10⁻⁶/K for the mean coefficient at 300 K, on a structure that the potential relaxed and DFT didn't.", "By 1300 K its length along an axis has changed by over 1.7%, beyond which this first-order theory isn't trusted. At face value, and if the crystal stays solid, its mean coefficient is 12.7 × 10⁻⁶/K at 1300 K, which isn't counted as a result.", "In the coarser set of wavevectors, the Grüneisen parameters of the groups of modes differ by up to 0.04, and their mean frequencies by up to 1%.", "No mode at these wavevectors has a negative Grüneisen parameter.", "In DFT the crystal has no imaginary mode at the wavevectors that were calculated for these numbers, near the volume that zero-point motion gives it. The electrons are smeared by 0.25 eV, which can hide an instability that comes from states near the Fermi level. The crystal is stable throughout the zone in the learned potential PET-OMat, on a structure that the potential relaxed and DFT didn't. But in the learned potential PET-MAD, which relaxes the structure in place of DFT, the crystal has an imaginary mode of 22i cm⁻¹ at rest or under a slight strain. None of the distortions that DFT tried, which a separate search in learned potentials chose and which were frozen in with nothing relaxed, lowers its energy by as much as 0.3 meV per atom. If it has a very soft mode after all, so few wavevectors miss what that adds.", "A separate calculation of its harmonic spectrum, by frozen waves, found no imaginary mode at its own wavevectors."]}, "run_times": {"this_property": ["The learned potential PET-MAD, relaxation, and quasi-harmonic phonons in supercells (8-atom unit cell): 70 s on 4 vCPUs (Intel Xeon).", "The learned potential PET-OMat, relaxation, and quasi-harmonic phonons in supercells (8-atom unit cell): 62 s on 4 vCPUs (Intel Xeon).", "The learned potential PET-MAD, search for soft phonons and shears in small supercells, with nothing relaxed (8-atom unit cell, 13 irreducible q-points): 39 s on 4 vCPUs (Intel Xeon).", "The learned potential PET-OMat, search for soft phonons and shears in small supercells, with nothing relaxed (8-atom unit cell, 13 irreducible q-points): 38 s on 4 vCPUs (Intel Xeon).", "r²SCAN single point, 369 runs: from 12 s (8 atoms, 540 k-points) to 2.6 min (32 atoms, 45 k-points) on 16 vCPUs, summing to 4.4 h.", "r²SCAN single point, 10 runs (8 atoms, 540 k-points): 27 to 41 s each on 4 vCPUs, summing to 6.2 min.", "Together these used 70 vCPU-hours."]}}